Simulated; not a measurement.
{"subject": "a clean grain boundary", "material": "Ta (bcc)", "boundary": "Σ65 (970)[001] symmetric tilt boundary", "method": "Plane-wave PAW DFT in our DFT code, at 0 K, without vibrations or spin–orbit coupling. The cell is a periodic bicrystal of 112 atoms, with two equivalent boundaries about 16 Å apart. r²SCAN relaxed its atoms (to 0.01 eV/Å, from a shaken start in place of the program's test for saddles) and its third vector, with the other two held at r²SCAN's bulk lattice. The boundary's energy is the bicrystal's excess over the perfect crystal, on the same k-points in the plane. The work of separation is the energy to part one boundary into two faces in the same repeat, so it has no plastic work and no larger reconstruction. The faces are as the cut leaves them, and may keep part of the boundary. r²SCAN relaxed the faces on a coarser mesh, and their energy is on the bicrystal's. The values in PBEsol and RPBE are single points on r²SCAN's structures, scaled evenly to each method's own bulk volume. The bicrystal's mesh has 56 k-points, a Gaussian smearing of 0.15 eV is extrapolated to none, and the smooth cutoff's middle is 450 eV in r²SCAN, 450 eV in PBEsol and 450 eV in RPBE. The search for lower electronic states was on for these energies.", "search": "Potentials only proposed the structures. 3,862 trials, many with annealing, varied the grains' slide and the boundary's number of atoms, in repeats of up to 2 coincidence cells. Most ran on the learned potential NEP89, and the learned potential PET-MAD ranked the best. The first two searches, which were independent, ended on the same energy. r²SCAN relaxed 4 candidates, and this is the lowest that ended soundly, or the simplest within 0.003 J/m² plus 0.7% of it. The cut is the weakest that the potential found among 86 flat and wavy ones, with the two weakest compared in r²SCAN.", "lab_check": "This sort missed its lab check, of clean boundaries in metals. The median of three of our higher-energy boundaries stood for a polycrystal. The energies were measured hot, and ours are at 0 K. Works of separation are unchecked.", "our_tests": "These are of samples from all our crystals. Of 62 boundaries searched again, about three times as long and from other seeds, 4 fell by 3 to 5% in energy and no other by over 1%. In 30, grains 1.7 times as thick changed the energy by 1.3% on average (at most 6.5%), and the excess volume by 0.03 Å (10% of its mean). Relaxing 13 again, with no symmetry and the program's own tolerances and test for saddles, left 12 within 0.5%, while one grain of the other transformed. On six, VASP's r²SCAN was within 3% of our DFT code's in the work of separation, and in the energy within 4%, or 0.003 J/m² for a twin of 0.02.", "doubts": ["Some of these results are doubtful; see the notes after them."], "geometry": {"relation": "The upper grain is the lower one turned by 180° about the boundary's normal.", "disorientation_deg": 14.2, "lower_grain's_directions": {"x": "[001]", "y": "[7-90]"}, "r²SCAN_lattice_constants_A": [3.305, 3.305, 3.305], "in_series": ["symmetric tilt about [001], at 75.8° (the tilt angle, which is 0° on (100))"]}, "boundary_energy_J_m2": {"r²SCAN": 0.947, "PBEsol": 0.951, "RPBE": 0.89}, "work_of_separation_J_m2": {"r²SCAN": 4.37, "PBEsol": 4.46, "RPBE": 3.74}, "agreement": "The methods agree on the sign of the boundary's energy, and span 6% of r²SCAN's value. The methods agree on the sign of the work of separation, and span 16% of r²SCAN's value.", "r²SCAN_plain_faces": {"about": "r²SCAN relaxed the perfect crystal's slab, 14 Å thick or more and in its smallest repeat, at the flat cut on this plane that the potential found weakest. Where the grains' planes differ, it's the mean of their two slabs. The work to those faces is the work of that cleaving less the boundary's energy.", "work_of_cleaving_the_perfect_crystal_J_m2": 5.32, "work_of_separation_to_those_faces_J_m2": 4.37}, "r²SCAN_form": {"about": "A bond joins atoms within 3.99 Å. An atom is disturbed if its nearest shells, of twelve or more atoms, lie, as a root mean square, over a tenth of the shortest bond from their places in either grain. A hole's radius is the distance from its middle to the nearest nucleus. Counts are for one boundary.", "excess_volume_A3_per_A2": 0.13, "repeat_in_coincidence_cells": 1, "repeat's_area_A2": 62.3, "the_boundary's_plane_is": "a glide plane", "disturbed_atoms_per_nm2": 22.5, "net_bonds_missing_per_nm2": 0.0, "bonds_cut_in_separation_per_nm2": 51.4, "shortest_distances_A": {"bicrystal": {"Ta–Ta": 2.62}, "bulk": {"Ta–Ta": 2.86}}, "roomiest_hole's_radius_A": {"bicrystal": 2.06, "bulk": 1.85}}, "r²SCAN_sites": {"about": "The 12 most disturbed of the boundary's unlike sites, and then the bulk's.", "columns": ["element", "height_over_the_boundary_A", "in_each_repeat", "bonds", "shortest_bond_A", "mean_bond_A", "voronoi_volume_A3", "bader_charge_e"], "rows": [["Ta", 0.58, 2, 14, 2.62, 3.1, 18.0, -0.13], ["Ta", 1.63, 2, 13, 2.62, 3.01, 17.8, -0.08], ["Ta", 0.73, 2, 15, 2.78, 3.19, 19.7, 0.06], ["Ta", 2.79, 2, 13, 2.63, 3.01, 17.7, -0.07], ["Ta", 1.94, 2, 15, 2.78, 3.19, 19.6, 0.07], ["Ta", 0.63, 2, 14, 2.78, 3.08, 18.4, 0.0], ["Ta", 0.6, 2, 14, 2.73, 3.05, 17.9, 0.0], ["Ta", 3.22, 2, 14, 2.77, 3.09, 18.8, 0.04], ["Ta", 3.83, 2, 14, 2.68, 3.07, 17.8, -0.04], ["Ta", 1.79, 2, 14, 2.78, 3.07, 18.3, 0.0], ["Ta", 1.69, 2, 14, 2.73, 3.05, 17.9, 0.01], ["Ta", 4.4, 2, 14, 2.79, 3.08, 18.6, 0.04], ["Ta", "bulk", null, 14, 2.86, 3.05, 18.0, 0.0]]}, "r²SCAN_other_forms": [{"repeat_in_coincidence_cells": 1, "boundary_energy_J_m2": 1.028, "excess_volume_A3_per_A2": 0.13}], "r²SCAN_structure": {"about": "The relaxed bicrystal, in Cartesian Å. One boundary lies at z = 16.36, and the other at about 0.", "cell": [[3.305, 0.0, 0.0], [-1.652, 18.84, 0.0], [0.0, 0.0, 32.715]], "atoms": ["Ta -0.04 16.08 0.58", "Ta 1.62 18.47 0.60", "Ta 1.60 1.94 0.63", "Ta -0.12 4.23 0.73", "Ta 1.04 6.63 1.63", "Ta -0.70 9.01 1.69", "Ta 0.94 11.32 1.79", "Ta -0.65 13.60 1.94", "Ta 1.39 15.96 2.79", "Ta -0.19 18.33 2.89", "Ta 3.11 1.80 3.03", "Ta 1.38 4.07 3.22", "Ta -0.48 6.41 3.83", "Ta 1.08 8.78 4.00", "Ta -0.58 11.10 4.17", "Ta 1.13 13.38 4.40", "Ta -0.36 15.70 4.99", "Ta 1.36 18.06 5.21", "Ta 1.36 1.54 5.39", "Ta 2.96 3.82 5.63", "Ta 1.21 6.14 6.07", "Ta -0.50 8.48 6.32", "Ta 1.14 10.81 6.50", "Ta -0.47 13.10 6.79", "Ta 1.28 15.43 7.24", "Ta -0.33 17.75 7.53", "Ta 2.97 1.24 7.72", "Ta 1.28 3.55 7.99", "Ta -0.45 5.87 8.37", "Ta 1.16 8.18 8.64", "Ta -0.49 10.51 8.83", "Ta 1.20 12.83 9.11", "Ta -0.36 15.16 9.57", "Ta 1.33 17.45 9.85", "Ta 1.33 0.94 10.04", "Ta 2.93 3.28 10.29", "Ta 1.17 5.60 10.72", "Ta -0.53 7.88 10.97", "Ta 1.12 10.20 11.15", "Ta -0.47 12.56 11.37", "Ta 1.35 14.89 11.96", "Ta -0.25 17.16 12.19", "Ta 3.05 0.64 12.35", "Ta 1.31 3.01 12.52", "Ta 2.75 5.35 13.14", "Ta 1.02 7.62 13.33", "Ta -0.63 9.93 13.46", "Ta 1.09 12.30 13.57", "Ta -0.18 14.66 14.42", "Ta 1.54 16.94 14.57", "Ta 1.52 0.41 14.66", "Ta -0.21 2.79 14.72", "Ta 0.94 5.19 15.63", "Ta 2.53 7.48 15.73", "Ta 0.86 9.79 15.76", "Ta -0.79 12.18 15.78", "Ta 1.69 2.76 16.94", "Ta 0.03 0.37 16.95", "Ta 0.05 16.90 16.99", "Ta 1.77 14.61 17.08", "Ta 0.61 12.21 17.99", "Ta 2.35 9.83 18.05", "Ta 0.71 7.52 18.15", "Ta 2.30 5.24 18.29", "Ta 0.26 2.88 19.15", "Ta 1.84 0.51 19.25", "Ta -1.45 17.04 19.39", "Ta 0.27 14.77 19.58", "Ta 2.14 12.43 20.19", "Ta 0.57 10.06 20.36", "Ta 2.23 7.74 20.53", "Ta 0.52 5.47 20.76", "Ta 2.01 3.14 21.35", "Ta 0.30 0.78 21.57", "Ta 0.30 17.30 21.75", "Ta -1.31 15.02 21.99", "Ta 0.45 12.70 22.43", "Ta 2.15 10.36 22.68", "Ta 0.51 8.03 22.86", "Ta 2.12 5.74 23.15", "Ta 0.38 3.41 23.60", "Ta 1.99 1.09 23.89", "Ta -1.32 17.60 24.08", "Ta 0.38 15.29 24.35", "Ta 2.10 12.97 24.72", "Ta 0.49 10.66 25.00", "Ta 2.14 8.33 25.19", "Ta 0.45 6.01 25.47", "Ta 2.01 3.68 25.93", "Ta 0.32 1.39 26.21", "Ta 0.32 17.90 26.40", "Ta -1.27 15.56 26.65", "Ta 0.48 13.24 27.08", "Ta 2.18 10.96 27.33", "Ta 0.53 8.64 27.51", "Ta 2.12 6.28 27.73", "Ta 0.31 3.95 28.31", "Ta 1.90 1.68 28.55", "Ta -1.40 18.20 28.71", "Ta 0.34 15.83 28.88", "Ta -1.10 13.49 29.49", "Ta 0.63 11.22 29.68", "Ta 2.29 8.91 29.82", "Ta 0.56 6.54 29.92", "Ta 1.83 4.18 30.78", "Ta 0.11 1.90 30.93", "Ta 0.13 18.43 31.02", "Ta 1.87 16.05 31.08", "Ta 0.71 13.65 31.99", "Ta -0.87 11.36 32.09", "Ta 0.79 9.05 32.12", "Ta 2.44 6.66 32.13"]}, "notes_on_the_results": {"doubts": ["The grains are distorted even in their middles (an atom's neighbours lie up to 0.13 Å from their places), so the two boundaries interact. ", "Its other forms may differ from it only in their grains' thickness."]}, "run_times": ["search for the boundary's low forms, on the learned potential NEP89 (in LAMMPS) and the learned potential PET-MAD, 2 runs: 481 to 1,127 s each on 16 vCPUs (Intel Xeon).", "r²SCAN relaxation of the bulk, in our DFT code (1 atoms): 16 s on 16 vCPUs (AMD EPYC).", "r²SCAN relaxation of one form of the boundary, with single points of it and of the perfect crystal, in our DFT code, 3 runs (106 to 112 atoms): 1,153 to 1,800 s each on 16 vCPUs (AMD EPYC, Intel Xeon).", "r²SCAN relaxation of one form of the boundary, with single points of it and of the perfect crystal, in our DFT code (114 atoms): 38 s on one H100.", "r²SCAN single points of the bicrystal and the perfect crystal, in our DFT code, 2 runs (112 atoms): 138 to 148 s each on one H100.", "search for the weakest cut, on the learned potential PET-MAD (112 atoms): 66 s on 16 vCPUs (AMD EPYC).", "r²SCAN relaxation and single point of the cleaved cell, in our DFT code, 3 runs (49 to 112 atoms): 46 to 139 s each on one H100.", "PBEsol relaxation of the bulk, in our DFT code (1 atoms): 15 s on 16 vCPUs (AMD EPYC).", "PBEsol single points of the bicrystal and the perfect crystal, in our DFT code (112 atoms): 66 s on one H100.", "PBEsol single point of the cleaved cell, in our DFT code (112 atoms): 71 s on one H100.", "RPBE relaxation of the bulk, in our DFT code (1 atoms): 19 s on 16 vCPUs (AMD EPYC).", "RPBE single points of the bicrystal and the perfect crystal, in our DFT code (112 atoms): 74 s on one H100.", "RPBE single point of the cleaved cell, in our DFT code (112 atoms): 67 s on one H100.", "search for the perfect crystal's weakest flat cut, on the learned potential PET-MAD (49 atoms): 29 s on 8 vCPUs (AMD EPYC)."]}